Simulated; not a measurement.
{"formula": "NaLiSr2Br6", "space_group": "R3", "property": "orbital make-up of the electronic states", "method": {"name": "r²SCAN+rVV10, with Löwdin's projections of the states", "program": "our DFT code", "known_error": "In our tests on 61 crystals, our DFT code and VASP agreed within 0.05 eV on a centre and 1 point on a share nine times in ten, but another choice of orbitals often changes a share by 10 to 60% of itself, and typically moves a centre by 0.1 eV, or by 0.3 for an early metal's d and 0.7 for a metal's p."}, "notes": ["Our DFT code projects the states on free atoms' orbitals, made orthogonal by Löwdin's method, and our own script averages over energy, so counts and shares are approximate.", "A shell's centre is the mean energy of the middle 80% of its filled states, over all its element's atoms, and its marks are the means around their 10% and 90% points. Its count includes its share of the bonds, so a formally empty shell has one too.", "Energies are from the valence-band top, and states are counted down to −17 eV. A shell may have gaps between its marks, so its centre is a mean and needn't be a level. Weight in a distant band can pull a mark far out, and the centre too.", "The shares of the highest filled and the lowest empty state are means over any states that are degenerate with them. Those within 0.3 eV can differ, since a flatter band nearby can outweigh that state.", "The empty d shell of Sr is projected on for the shares, and not for the counts.", "The d shell of Sr is wide enough to take in part of the neighbours' states, so its weight in the filled states can be too high.", "These states are calculated without spin–orbit coupling, which would split Br 4p.", "The remaining notes are on the crystal's structure and ground state.", "The gap of a halide in r²SCAN+rVV10 is typically 25 to 35% too narrow, by our tests."], "caution": "Some of these results are doubtful; see the notes after them.", "values": {"filled_shells": {"Br 4p": {"electrons_per_atom": 5.8, "centre_eV": -0.97, "lower_mark_eV": -1.9, "upper_mark_eV": -0.2}}, "shares_within_0.3_eV_of_the_valence_band_top_percent": {"Br 4p": 98, "Sr 4d": 1, "the rest": 1}, "shares_within_0.3_eV_of_the_conduction_band_bottom_percent": {"Br 4p": 3, "Sr 4d": 3, "the rest": 95}, "shares_of_the_highest_filled_state_percent": {"Br 4p": 99, "the rest": 1}, "shares_of_the_lowest_empty_state_percent": {"Sr 4d": 2, "Br 4p": 1, "the rest": 98}}, "structure": {"cell": {"a": 7.382, "c": 19.726}, "sites": [["Na", "3a", 0, 0, 0], ["Li", "3a", 0, 0, 0.4992], ["Sr", "3a", 0, 0, 0.2996], ["Sr", "3a", 0, 0, 0.8014], ["Br", "9b", 0.042, 0.3332, 0.571], ["Br", "9b", 0.0509, 0.6968, 0.0748]], "relaxed_in": "r²SCAN+rVV10", "starting_structure": "a calculated one from the Alexandria database"}, "ground_state": {"method": "r²SCAN+rVV10", "program": "our DFT code", "energy_above_hull_meV_per_atom": 47, "magnetic_order": "none"}, "notes_on_the_results": {"notes": ["The rest of the states lies in shells that aren't named, such as most elements' outer s, or in no orbital, as between the atoms. At the conduction-band bottom it is so large that the named shells are a poor description. Most metals' empty p shells aren't projected on, so their neighbours' counts and shares take in part of that weight."]}, "run_times": {"this_property": ["Our DFT code, r²SCAN+rVV10 single point with density of states, 2 runs (10 atoms, 4×4×4 k-mesh, 9×9×9 k-mesh for the density of states): 28 to 55 s each on 16 vCPUs (Intel Xeon).", "Of these, the runs added for the analysis of the shells (methods run: r²SCAN+rVV10) used 15 vCPU-minutes.", "Of these, the runs added for the analysis of the band edges (methods run: r²SCAN+rVV10) used 7.5 vCPU-minutes.", "A calculation may also rest on runs that weren't added for it."]}}